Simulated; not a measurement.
{"formula": "Cs2Bi3", "space_group": "Fmmm", "property": "band gap", "method": {"name": "HSE06, without phonons or spin–orbit coupling, but for the values that name the coupling", "program": "dft", "known_error": "In our tests HSE06 closed several narrow gaps, of up to 0.3 eV, and an optical one of 0.75 eV. A zero can also be false where the real crystal has a lower symmetry."}, "caution": "The crystal's structure or ground state is in some doubt; see the notes after the results.", "values": {"band_gap_eV": 0.0, "band_gap_with_spin_orbit_eV": 0.0}, "structure": {"cell": {"a": 9.109, "b": 12.285, "c": 16.54}, "sites": [["Cs", "8f", 0.25, 0.25, 0.25], ["Cs", "8h", 0, 0.2258, 0], ["Bi", "8i", 0, 0, 0.1765], ["Bi", "16n", 0.287, 0, 0.0897]], "relaxed_in": "r²SCAN+rVV10", "starting_structure": "a calculated one, made by putting other elements into a structure from the Materials Project or the Crystallography Open Database and relaxing it with the learned potential PET-OMat"}, "ground_state": {"method": "r²SCAN+rVV10", "program": "dft", "energy_above_hull_meV_per_atom": 18, "band_gap_eV": 0.0, "band_gap_with_spin_orbit_eV": 0.0, "magnetic_order": "none"}, "notes_on_the_results": {"notes": ["The valence and conduction bands overlap, by at least 0.10 eV.", "When HSE06 is made self-consistent with spin–orbit coupling, any gap is still under 0.05 eV.", "The remaining notes are on the crystal's structure and ground state.", "The ground state's bands, in r²SCAN+rVV10, touch or overlap only slightly, and that functional can close a real gap.", "Spin–orbit coupling takes the ground state's density of states at the Fermi level from 0.05 to 0.07 per eV per atom."]}, "run_times": {"this_property": ["HSE06 single point with band energies (10 atoms, 45 k-points, bands at 8 k-points): 35 s on 32 vCPUs (Intel Xeon).", "HSE06+SOC single point with band energies (10 atoms, 45 k-points, bands at 3 k-points): 4.6 min on 32 vCPUs (Intel Xeon).", "Together these used 2.8 vCPU-hours."]}}